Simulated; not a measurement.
{"formula": "CaLa2Cu2O6", "space_group": "I4/mmm", "property": "surface energy and band edges", "of": {"face": "(1 0 3)", "termination": "half a plane of Ca, with O at 0.38 Å beneath it as cut"}, "method": {"name": "r²SCAN on a slab, with HSE06 for the band edges that are marked so", "program": "dft"}, "notes": ["The cut leaves half of one plane on each side, and a face that ends in a whole plane can have very different values.", "The cut breaks 14.0 La–O (2.62 to 2.76 Å), 9.3 Ca–O (2.48 Å) and 9.3 Cu–O (1.91 to 2.40 Å) bonds per nm², for the two new faces together.", "The slab is bare and stoichiometric. A learned potential (PET-OMat) chose its cut and starting positions, from which r²SCAN relaxed it, with its middle held.", "The remaining notes are on the crystal's structure and ground state.", "r²SCAN can choose the wrong magnetic order, or give one to a crystal that really has none."], "caution": "Some of these results are doubtful; see the notes after them.", "structure": {"cell": {"a": 3.81, "c": 19.348}, "sites": [["Ca", "2a", 0, 0, 0], ["La", "4e", 0, 0, 0.1748], ["Cu", "4e", 0, 0, 0.4195], ["O", "4e", 0, 0, 0.2952], ["O", "8g", 0, 0.5, 0.0819]], "relaxed_in": "r²SCAN", "starting_structure": "a calculated one from the Open Quantum Materials Database", "slab": {"atoms": 132, "thickness_A": 19.7, "surface_cell": {"a": 7.62, "b": 11.4, "gamma": 80.4}}}, "values": {"surface_energy_J_per_m2": null, "ionisation_energy_eV": null, "electron_affinity_eV": null}, "ground_state": {"method": "r²SCAN", "program": "dft", "energy_above_hull_meV_per_atom": 9, "magnetic_order": "antiferromagnetic"}, "notes_on_the_results": {"notes": ["The slab, or the cell that it's set against, may not have kept the crystal's state of spins and orbitals, since the slab has under a quarter of that cell's gap. So its figures are unreliable, and none is given as a value.", "The remaining notes are on the crystal's structure and ground state.", "Without a U, the gap in r²SCAN of a compound with moments on an open d shell can be several times too narrow."], "on_the_method": {"known_error": "None applies, since it gives no value."}}, "run_times": {"this_property": ["The learned potential PET-OMat, first guess at the structure, which DFT may not use (22 atoms): 8 s on 4 vCPUs (Intel Xeon).", "The learned potential PET-OMat, screening and relaxations of candidate slabs, 4 runs: from 66 s (at most 96 atoms, 1 face) to 5.4 min (at most 96 atoms, 9 faces) on 16 vCPUs (AMD EPYC), summing to 10 min.", "r²SCAN relaxation in a fixed cell, 8 runs (spin-polarised, cell with vacuum): from 57 s (88 atoms, 6 k-points, 6 steps) to 20 min (132 atoms, 20 k-points, 7 steps) on 16 vCPUs, summing to 64 min.", "r²SCAN single point, 14 runs (spin-polarised): from 14 s (22 atoms, 108 k-points) to 11 min (88 atoms, 32 k-points, cell with vacuum) on 16 vCPUs, summing to 61 min.", "r²SCAN single point (132 atoms, 40 k-points, spin-polarised, cell with vacuum): 14 min on 32 vCPUs (Intel Xeon).", "HSE06 single point with band energies (22 atoms, 32 k-points, bands at 4 k-points, spin-polarised): 56 s on 16 vCPUs (AMD EPYC).", "r²SCAN single point with band energies (22 atoms, 32 k-points, bands at 1 k-point, spin-polarised): 27 s on 4 vCPUs (Intel Xeon).", "r²SCAN single point with band energies, 2 runs (spin-polarised): 8 s (22 atoms, 100 k-points, bands at 1 k-point) and 8.6 min (110 atoms, 12 k-points, bands at 17 k-points, cell with vacuum) on 16 vCPUs.", "HSE06 single point, with its SCF unconverged (88 atoms, 6 k-points, spin-polarised, cell with vacuum): 36 min on 32 vCPUs (Intel Xeon).", "HSE06 single point, out of memory (88 atoms, 6 k-points, spin-polarised, cell with vacuum): 53 s on 32 vCPUs (Intel Xeon).", "HSE06 single point, 2 runs (6 k-points, spin-polarised, cell with vacuum): 5.5 min (66 atoms) and 14 min (88 atoms) on 16 vCPUs (AMD EPYC).", "Together these used 71 vCPU-hours.", "These runs were for 4 cuts of its faces together."]}}